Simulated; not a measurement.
{"formula": "K2BaHgBi2", "space_group": "Pmc2_1", "property": "electric field gradients and quadrupole couplings", "method": {"name": "r²SCAN+rVV10", "program": "dft", "known_error": "These runs use's own PAW data, which differ from the ground state's."}, "notes": ["Spin–orbit coupling is left out, which can move the gradients at and beside Hg and Bi. In our tests it moved some heavy elements' by next to nothing, and Bi's in Bi₂Se₃ by over half.", "We haven't compared a gradient at Hg with measurement, so the known error doesn't cover it."], "caution": "Some of these results are doubtful; see the notes after them.", "values": {"sites": {"K1": {"Vzz_1e21_V_per_m2": 1.11, "asymmetry": 0.88, "isotope": "39K", "quadrupole_coupling_size_MHz": 1.62, "highest_NQR_line_MHz": 0.911}, "K2": {"Vzz_1e21_V_per_m2": 1.18, "asymmetry": 0.35, "isotope": "39K", "quadrupole_coupling_size_MHz": 1.72, "highest_NQR_line_MHz": 0.876}, "Ba": {"Vzz_1e21_V_per_m2": 3.93, "asymmetry": 0.07, "isotope": "137Ba", "quadrupole_coupling_size_MHz": 22.4, "highest_NQR_line_MHz": 11.2}, "Hg": {"Vzz_1e21_V_per_m2": -9.44, "asymmetry": 0.92, "isotope": "201Hg", "quadrupole_coupling_size_MHz": 88.3, "highest_NQR_line_MHz": 50.0}, "Bi1": {"Vzz_1e21_V_per_m2": -64.6, "asymmetry": 0.77, "Vzz_axis": "at 89° to its shortest bond (to Hg)", "isotope": "209Bi", "quadrupole_coupling_size_MHz": 660, "highest_NQR_line_MHz": 104}, "Bi2": {"Vzz_1e21_V_per_m2": -63.4, "asymmetry": 0.87, "Vzz_axis": "along a", "isotope": "209Bi", "quadrupole_coupling_size_MHz": 647, "highest_NQR_line_MHz": 101}}}, "structure": {"cell": {"a": 5.117, "b": 9.992, "c": 8.652}, "sites": [["K", "2a", 0, 0.1622, 0], ["K", "2b", 0.5, 0.0756, 0.328], ["Ba", "2a", 0, 0.4561, 0.3534], ["Hg", "2b", 0.5, 0.3218, 0.6995], ["Bi", "2a", 0, 0.177, 0.6066], ["Bi", "2b", 0.5, 0.3824, 0.0699]], "relaxed_in": "r²SCAN+rVV10", "starting_structure": "a calculated one, made by putting other elements into a structure from the Materials Project or the Crystallography Open Database and relaxing it with the learned potential PET-OMat"}, "ground_state": {"method": "r²SCAN+rVV10", "program": "dft", "energy_above_hull_meV_per_atom": 0, "magnetic_order": "none"}, "notes_on_the_results": {"notes": ["The gradients are for atoms at rest. Vzz is the tensor's principal value of largest size. A coupling is the size of eQVzz/h, for the isotope's tabulated quadrupole moment Q (Stone, IAEA, INDC(NDS)-0833, 2021, and for Bi arXiv:2503.19488). A site's number counts its element's sites in the structure's order.", "By Löwdin's projections in the DFT code, Bi1's p orbital along the axis of Vzz holds 1.60 electrons, and the two across it 1.37 each on average; Bi2's p orbital along the axis of Vzz holds 1.48 electrons, and the two across it 1.34 each on average. These counts move charge from anions to cations, so they compare only between sites with like neighbours, and to about 0.03 electron. In our tests such counts followed large changes of a gradient, but not always those of about 10%.", "At K1, K2, Ba and Hg, a coarser mesh of k-points may change the gradient by up to a quarter, or by 0.04 × 10²¹ V/m² where it is small.", "Where the asymmetry is near 1, Vzz's sign and axis say little.", "The remaining notes are on the crystal's structure and ground state.", "The ground state's bands, in r²SCAN+rVV10, touch or overlap only slightly, and that functional can close a real gap."]}, "run_times": {"this_property": ["r²SCAN+rVV10 single point with electric field gradients (12 atoms, 450 k-points): 3.2 min on 4 vCPUs (Intel Xeon).", "r²SCAN+rVV10 single point with electric field gradients on a coarser k-mesh as a check (12 atoms, 224 k-points): 4.2 min on 4 vCPUs (Intel Xeon).", "r²SCAN+rVV10 single point (12 atoms, 224 k-points): 34 s on 16 vCPUs (AMD EPYC).", "Together these used 39 vCPU-minutes."]}}